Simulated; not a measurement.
{"formula": "CaAuGe2", "space_group": "Cmcm", "property": "Bader charges", "method": {"name": "r²SCAN, with Bader's analysis of the density", "program": "our DFT code", "known_error": "In our tests on over 100 crystals, our DFT code's and VASP's mean charges of an element differed by 0.01 e in the median, and by about 0.3 e at most, in perchlorates, where our DFT code's match a calculation with all the electrons."}, "notes": ["Sites are numbered by element in the order of the structure's list, and are given only where an element's atoms differ by 0.05 e or more.", "A Bader charge is not an oxidation state: in a salt it's usually smaller, and in an alloy it also counts how the atoms share the space.", "Our own script averages the atoms' charges, and gives any maximum of the density on a bond between two like atoms of a non-metal or metalloid to those atoms.", "Electrons between the atoms, as in an electride, count as an atom's unless the density has a maximum there.", "The values leave out spin–orbit coupling."], "values": {"mean_charges_e": {"Ca": 1.45, "Au": -1.02, "Ge": -0.22}, "charges_of_unlike_sites_e": {"Ge1": -0.55, "Ge2": 0.12}, "mean_basin_volumes_Å3": {"Ca": 14.6, "Au": 26.1, "Ge": 22.5}}, "structure": {"cell": {"a": 4.402, "b": 18.97, "c": 4.099}, "sites": [["Ca", "4c", 0, 0.1013, 0.25], ["Au", "4c", 0, 0.3342, 0.25], ["Ge", "4c", 0, 0.4644, 0.25], ["Ge", "4c", 0, 0.7542, 0.25]], "relaxed_in": "r²SCAN", "starting_structure": "a calculated one from the Alexandria database"}, "ground_state": {"method": "r²SCAN", "program": "our DFT code", "energy_above_hull_meV_per_atom": 104, "magnetic_order": "none"}, "run_times": {"this_property": ["Our DFT code, r²SCAN single point with Bader charges (8 atoms, 512 k-points): 23 s on 4 vCPUs (Intel Xeon)."]}}